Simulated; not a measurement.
{"formula": "Mn23B3C3", "space_group": "R3m", "property": "electric field gradients and quadrupole couplings", "method": {"name": "r²SCAN", "program": "dft", "known_error": "In our tests on 74 crystals, none a known magnet or with a U, 83 quadrupole couplings lay typically 10% from the measured ones, but small ones can be far off, and in four salts with nearly degenerate d orbitals Fe's Mössbauer splittings were mostly 1.6 to 3 times too large."}, "notes": ["The gradients are for atoms at rest. Vzz is the tensor's principal value of largest size. A coupling is the size of eQVzz/h, for the isotope's tabulated quadrupole moment Q (Stone, IAEA, INDC(NDS)-0833, 2021). A site's number counts its element's sites in the structure's order.", "The remaining notes are on the crystal's structure and ground state.", "r²SCAN can give a metal moments that are too large, or that the real one lacks, and can choose the wrong order.", "r²SCAN's large moments on Mn made several metals' volumes over 5% too large in our tests."], "caution": "Some of these results are doubtful; see the notes after them.", "structure": {"cell": {"a": 7.661, "c": 18.548}, "sites": [["Mn", "3a", 0, 0, 0], ["Mn", "3a", 0, 0, 0.1348], ["Mn", "3a", 0, 0, 0.3728], ["Mn", "3a", 0, 0, 0.5063], ["Mn", "3a", 0, 0, 0.7452], ["Mn", "9b", 0.1168, 0.8832, 0.6364], ["Mn", "9b", 0.1541, 0.8459, 0.212], ["Mn", "9b", 0.1765, 0.8235, 0.9579], ["Mn", "9b", 0.2198, 0.7802, 0.53], ["Mn", "18c", 0.0048, 0.3292, 0.0866], ["B", "9b", 0.1498, 0.8502, 0.3262], ["C", "9b", 0.188, 0.812, 0.8487]], "relaxed_in": "r²SCAN", "starting_structure": "a calculated one from the Materials Project"}, "values": {"sites": {"Mn1": {"Vzz_1e21_V_per_m2": 0.82, "asymmetry": 0.55, "isotope": "55Mn", "quadrupole_coupling_size_MHz": 6.52, "highest_NQR_line_MHz": 1.86}, "Mn2": {"Vzz_1e21_V_per_m2": 3.97, "asymmetry": 0.4, "isotope": "55Mn", "quadrupole_coupling_size_MHz": 31.7, "highest_NQR_line_MHz": 9.22}, "Mn3": {"Vzz_1e21_V_per_m2": 4.41, "asymmetry": 0.28, "isotope": "55Mn", "quadrupole_coupling_size_MHz": 35.2, "highest_NQR_line_MHz": 10.4}, "Mn4": {"Vzz_1e21_V_per_m2": -0.73, "asymmetry": 0.61, "isotope": "55Mn", "quadrupole_coupling_size_MHz": 5.81, "highest_NQR_line_MHz": 1.64}, "Mn5": {"Vzz_1e21_V_per_m2": 1.11, "asymmetry": 0.26, "isotope": "55Mn", "quadrupole_coupling_size_MHz": 8.89, "highest_NQR_line_MHz": 2.63}, "Mn6": {"Vzz_1e21_V_per_m2": -5.04, "asymmetry": 0.49, "isotope": "55Mn", "quadrupole_coupling_size_MHz": 40.2, "highest_NQR_line_MHz": 11.6}, "Mn7": {"Vzz_1e21_V_per_m2": 4.73, "asymmetry": 0.95, "isotope": "55Mn", "quadrupole_coupling_size_MHz": 37.7, "highest_NQR_line_MHz": 10.1}, "Mn8": {"Vzz_1e21_V_per_m2": 5.63, "asymmetry": 0.13, "isotope": "55Mn", "quadrupole_coupling_size_MHz": 44.9, "highest_NQR_line_MHz": 13.4}, "Mn9": {"Vzz_1e21_V_per_m2": -1.97, "asymmetry": 0.82, "isotope": "55Mn", "quadrupole_coupling_size_MHz": 15.7, "highest_NQR_line_MHz": 4.29}, "Mn10": {"Vzz_1e21_V_per_m2": -3.27, "asymmetry": 0.72, "isotope": "55Mn", "quadrupole_coupling_size_MHz": 26.1, "highest_NQR_line_MHz": 7.24}, "B": {"Vzz_1e21_V_per_m2": 0.55, "asymmetry": 0.18, "isotope": "11B", "quadrupole_coupling_size_MHz": 0.54, "highest_NQR_line_MHz": 0.271}, "C": {"Vzz_1e21_V_per_m2": 0.7, "asymmetry": 0.24}}}, "ground_state": {"method": "r²SCAN", "program": "dft", "energy_above_hull_meV_per_atom": 66, "magnetic_order": "ferrimagnetic"}, "notes_on_the_results": {"notes": ["By Löwdin's projections, B's p orbital along the axis of Vzz holds 1.00 electrons, and the two across it 1.04 each on average. These counts move charge from anions to cations, so they compare only between sites with like neighbours, and to about 0.03 electron. In our tests an imbalance of under 0.2 electron followed the gradient poorly.", "At Mn1, Mn2, Mn3, Mn4, Mn5, Mn6, Mn7, Mn8, Mn9, Mn10 and C, a coarser mesh of k-points may change the gradient by up to a quarter, or by 0.04 × 10²¹ V/m² where it is small.", "The gradients are those of the magnetic state, whose order, uneven filling of the orbitals or slight distortion can give a site a gradient or an asymmetry that the structure's symmetry forbids. Where it makes a site's atoms differ, the largest is given. Vzz runs from +0.36 to +0.55 at B, from −5.04 to −4.60 at Mn6, from +4.75 to +5.63 at Mn8, from −1.97 to +1.31 at Mn9, from −3.27 to +3.25 at Mn10 and from +0.48 to +0.70 at C. An NQR line leaves out the hyperfine field of that order, which would split it.", "Where the asymmetry is near 1, Vzz's sign and axis say little.", "The remaining notes are on the crystal's structure and ground state.", "A non-collinear magnetic order, of which none was calculated, is likely to be lower.", "In its magnetic order, a distortion strains the crystal by up to 0.8% and shifts atoms by up to 0.09 Å, which is averaged out in the structure that is given."]}, "run_times": {"this_property": ["r²SCAN single point with electric field gradients, 2 runs (29 atoms, spin-polarised): 17 min (6×6×6 k-mesh) and 41 min (7×7×7 k-mesh) on 16 vCPUs (Intel Xeon).", "r²SCAN single point (29 atoms, 400 k-points, spin-polarised): 48 min on 16 vCPUs (Intel Xeon).", "Together these used 28 vCPU-hours."]}}